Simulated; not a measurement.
{"series": "The resistivity of Al between the sites in conductors for wiring", "what_changes": "the conductor, and the site in a compound", "about": "These values are gathered from the members' own records, and the series may have further members that aren't given here. A pair of members is compared in the methods that have both. The methods disagree on it if two put it in opposite orders, each by more than any stated margin, and it's otherwise too close to tell if one is within that margin. Signs are counted likewise. A percentage is null where the mean size is within the margin. Agreement between methods doesn't show that they're right.", "quantities": [{"quantity": "the added resistivity in the dilute limit, in µΩ·cm per at.%, as a mean over directions", "methods_and_checks": ["The cold residual resistivity of a lone relaxed defect, by plane-wave PAW DFT, with no spin–orbit coupling. This method passed its lab check on elemental metals. The main method differed from the measured residual resistivities of 67 solutes and vacancies, in 12 elemental metals, by 30% on average, where our limit for passing is 35%. The 6 vacancies were off by a factor of 1.6 on average (5 too high), and the 12 solutes in cobalt by a factor of 1.6 on average (11 too low). The worst was a magnetic solute, too low by a factor of 4.9 in r²SCAN, but within a quarter in three other functionals. The main method differed from 6 less certain values, among them Ru's only two, by a factor of 2.3 on average. We found no measurement for Rh, Ir or a compound."], "members": [{"member": "CoSi2: Al between the sites", "note": "The small cell's value is 23% lower, so the large one's may not have converged.", "r²SCAN": 2.21, "PBEsol": 2.17, "RPBE": 2.31, "LAK": 2.34}, {"member": "NiSi2: Al as an extra atom that has pushed Si off its site", "note": "By our own energies silicon separates from this compound before it reaches its exact composition. Even beside silicon, Ni would occupy more than 2% of the Si sites at 400 °C in r²SCAN and RPBE, though not in PBEsol, so the real crystal may never be dilute in its defects. A host atom has moved 2.53 Å from its site, so the method is less reliable for it. In r²SCAN the pair of the guest and the pushed atom is hardly bound, if at all, as its energy is +0.05 eV against two separate defects, Al on the Si site and an extra Si atom.", "r²SCAN": 26.9, "PBEsol": 23.8, "RPBE": 21.9, "LAK": 28.5}], "agreement": {"margin": 0.1, "all methods": {"on_each_member's_sign": {"agree": 2, "disagree": 0}, "on_each_pair's_order": {"agree": 1, "disagree": 0}}, "PBEsol against r²SCAN": {"on_each_member's_sign": {"agree": 2, "disagree": 0}, "on_each_pair's_order": {"agree": 1, "disagree": 0}, "mean_difference": -1.57, "mean_absolute_difference_as_percent_of_the_mean_size": 10.8, "mean_absolute_difference_in_changes_between_members_as_percent_of_their_mean_size": 12.4}, "RPBE against r²SCAN": {"on_each_member's_sign": {"agree": 2, "disagree": 0}, "on_each_pair's_order": {"agree": 1, "disagree": 0}, "mean_difference": -2.45, "mean_absolute_difference_as_percent_of_the_mean_size": 17.5, "mean_absolute_difference_in_changes_between_members_as_percent_of_their_mean_size": 20.7}, "LAK against r²SCAN": {"on_each_member's_sign": {"agree": 2, "disagree": 0}, "on_each_pair's_order": {"agree": 1, "disagree": 0}, "mean_difference": 0.865, "mean_absolute_difference_as_percent_of_the_mean_size": 5.9, "mean_absolute_difference_in_changes_between_members_as_percent_of_their_mean_size": 6.0}}}]}